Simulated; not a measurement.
{"formula": "MnIn2GeO6", "space_group": "R3", "property": "magnetocrystalline anisotropy and orbital moments", "method": {"name": "r²SCAN with spin–orbit coupling, in the projected form, by second variation", "program": "dft", "known_error": "On insulators with first-row d³ or high-spin d⁵ ions in our tests, it missed the measured anisotropy by up to 0.35 meV per magnetic atom. On eight of those in the DFT code, second variation missed by up to 0.13 meV, which was half of that crystal's measured value, and gave the wrong sign for one with a tiny anisotropy. r²SCAN has no unique form for spins that can tilt. On 60 random magnets with small cells, in the DFT code but with older PAW data and coarser k-meshes, the spin–orbit part in its multicollinear form, which we trust less, differed from the projected form's by a median of 21%, and had the other sign for 6. In the projected form, second variation came within 10% of self-consistent runs for 56 of the 58 of those that had both."}, "notes": ["These values belong to the calculated collinear order, which may well not be the real one, and another order would have others.", "The anisotropy is for 0 K, and includes the dipolar energy.", "An element's sites are numbered as they come in the structure.", "The remaining notes are on the crystal's structure and ground state.", "In our tests on oxides of divalent Mn or Ni, the gap in r²SCAN with a U was mostly too narrow, by up to 1.8 eV.", "r²SCAN+U can choose the wrong magnetic order, or give one to a crystal that really has none."], "caution": "Some of these results are doubtful; see the notes after them.", "structure": {"cell": {"a": 5.315, "c": 14.107}, "sites": [["Mn", "3a", 0, 0, 0], ["In", "3a", 0, 0, 0.2184], ["In", "3a", 0, 0, 0.7261], ["Ge", "3a", 0, 0, 0.5157], ["O", "9b", 0.0096, 0.7248, 0.6057], ["O", "9b", 0.0446, 0.3425, 0.1154]], "relaxed_in": "r²SCAN+U (U = 1.7 eV on Mn)", "starting_structure": "a calculated one from the Alexandria database"}, "values": {"anisotropy_constant_MJ_per_m3": 0.024, "anisotropy_energy_meV_per_magnetic_atom": 0.017, "easy_axis": "[−0.01 1 0]", "hard_axis": "[1 0.50 −0.35]", "direction_is_clear_of_the_known_error": false}, "ground_state": {"method": "r²SCAN+U", "program": "dft", "energy_above_hull_meV_per_atom": 37, "magnetic_order": "antiferromagnetic"}, "notes_on_the_results": {"notes": ["In the calculated order, spins are opposed in 2/3 of the Mn–Mn pairs at 5.32 Å and in 2/3 at 5.62 Å. The real crystal's pattern can be another.", "Spin–orbit coupling is added to the collinear state by second variation. In r²SCAN the spin moments within atomic spheres are Mn ±4.11, O1 ±0.04 μB. This calculation leaves out the U, so its moments and gap differ from the ground state's. Without spin–orbit coupling, and on a rough k-mesh, the gap is about 0.6 eV.", "The easiest direction comes out as [−0.01 1 0]. Spins along [1 0.52 0.30] cost 0.0170 meV per magnetic atom more, and along [1 0.50 −0.35], the hardest, 0.0487. The barrier between the first two is K = 0.0236 MJ/m³. K is less than semilocal functionals usually miss by in an insulator, so which direction is easier isn't settled. The order has less symmetry than the crystal, and this is for the domain whose spins are reversed by the shortest step along [110] and kept by that along b.", "In meV per magnetic atom, the energy along [1 0.52 0.30] less that along [−0.01 1 0] is made of +0.0068 from spin–orbit coupling in second variation and +0.0101 from the dipolar fields between the atoms (without a sample's shape). Half the change in each element's spin–orbit energy is Mn +0.0038, In +0.0029, Ge +0.0008, O −0.0005. That splits what two elements cause together equally between them, and would add up to the first part if second order were exact.", "Orbital moments projected on orthogonalised (Löwdin) atomic orbitals are all under 0.002 μB.", "The dipolar part is summed over the spin density of the run without spin–orbit coupling. It leaves out each atom's field on itself, taking an atom to be all the points that lie nearest to it. With touching spheres as the atoms, it would be +0.0067 meV per magnetic atom, in place of +0.0101.", "In its projected form, r²SCAN sees the spin density only along the direction that is being tested, so a tilt of the spins away from that direction has no exchange field.", "The finest k-mesh has 512 points, with a smearing of 0.05 eV. The directions are compared by their free energies at that smearing. The PAW data and the cutoff, of 594 eV, are the defaults of the DFT code."]}, "run_times": {"this_property": ["r²SCAN single point, 2 runs (20 atoms, spin-polarised): 34 s (48 k-points) and 38 s (64 k-points) on 8 vCPUs (Intel Xeon).", "NumPy and SciPy, dipolar sum over the spin density: 10 s on 8 vCPUs (Intel Xeon).", "r²SCAN single point with force-theorem magnetic anisotropy, continued from the converged state, 2 runs (20 atoms, 64 k-points, spin-polarised): 1.9 min and 12 min (512-point k-mesh for the non-self-consistent bands) on 8 vCPUs (Intel Xeon).", "Together these used 2.0 vCPU-hours."]}}